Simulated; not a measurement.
{"formula": "CuGaSe2", "space_group": "I-42d", "property": "relaxed structure and ground state", "method": {"name": "r²SCAN0", "program": "dft", "in_general": "The crystal is relaxed with density functional theory in a plane-wave PAW code, using r²SCAN0, a hybrid of r²SCAN with a quarter of exact exchange, with spin. DFT starts from a learned potential's guess (PET-MAD or PET-OMat) where that lies near the starting structure, and from the starting structure too where the guess goes far. A few collinear magnetic orders are tried wherever a moment survives, and the relaxation keeps the starting symmetry unless such an order lowers it. All this is at 0 K, for perfectly ordered crystals, without zero-point energy, spin–orbit coupling, a Hubbard U or long-range dispersion forces. Here r²SCAN relaxes each crystal first and searches its magnetic orders. r²SCAN0 then relaxes it again on a coarser k-mesh, and its energy is corrected to the usual mesh by the change that r²SCAN shows between the two. In HSE06, where we tested it, that leaves an error of about 2 meV per atom in an insulator, and up to 20 in a metal. Where both functionals give a crystal no moments and a gap of over 0.15 eV, and r²SCAN shows that the coarser mesh displaces its structure, that is corrected in the same way.", "caveats": ["r²SCAN0 is meant for wide gaps. In our tests, those that it put under 5 eV were 0.8 eV too wide on average."]}, "structure": {"cell": {"a": 5.613, "c": 11.03}, "sites": [["Cu", "4a", 0, 0, 0], ["Ga", "4b", 0, 0, 0.5], ["Se", "8d", 0.2526, 0.25, 0.125]], "relaxed_in": "r²SCAN0", "starting_structure": "a measured one from the Crystallography Open Database", "before_relaxation": {"space_group": "I-42d", "cell": {"a": 5.619, "c": 11.026}, "sites": [["Cu", "4a", 0, 0, 0], ["Ga", "4b", 0, 0, 0.5], ["Se", "8d", 0.2506, 0.25, 0.125]]}}, "values": {"volume_Å3_per_atom": 21.72, "density_g_per_cm3": 5.57, "formation_energy_eV_per_atom": -0.715, "band_gap_eV": 2.38, "least_direct_gap_eV": 2.38, "magnetic_order": "none"}, "measured": ["Measured at 293 K: a = 5.619 Å and c = 11.026 Å (Souilah et al., Journal of Solid State Chemistry, 2010; COD 1563485). The relaxed volume is 0.2% smaller. In the measured cell, the relaxed fractional coordinates put every atom within 0.02 Å of its measured place."], "notes_on_the_results": {"notes": ["Relaxed CuGaSe₂: space group I-42d, 8 atoms in the primitive cell, 21.72 Å³ per atom, 5.57 g/cm³", "Neighbours: Cu has 4 Se at 2.42 Å [CuSe₄ tetrahedron]. Ga has 4 Se at 2.41 Å [GaSe₄ tetrahedron]. Se has 2 Ga at 2.41 Å and 2 Cu at 2.42 Å. The shortest Cu–Cu distance is 3.93 Å, Cu–Ga 3.93 Å and Ga–Ga 3.93 Å.", "Formation energy: −0.715 eV per atom, from fcc Cu (space group Fm-3m), α-Ga (space group Cmce) and trigonal Se (space group P3_121).", "Magnetism: no moments. No lower state with moments came from a search in r²SCAN, or from a start with high spins in r²SCAN0.", "r²SCAN had relaxed the crystal to 21.81 Å³ per atom.", "Band gap (r²SCAN0): 2.38 eV, direct, at Γ. On this structure r²SCAN's gap is 0.67 eV, and direct. r²SCAN0 is meant for wide gaps. In our tests, those that it put under 5 eV were 0.8 eV too wide on average."]}, "run_times": {"this_calculation": ["r²SCAN single point, 5 runs (8 atoms): from 6 s (75 k-points) to 31 s (256 k-points) on 4 vCPUs (Intel Xeon), summing to 86 s.", "r²SCAN relaxation (8 atoms, 5×5×5 k-mesh, 4 steps): 29 s on 4 vCPUs (Intel Xeon).", "r²SCAN0 single point, 5 runs (8 atoms): from 33 s (75 k-points) to 11 min (75 k-points, spin-polarised) on 16 vCPUs, summing to 18 min.", "PBEsol+U single point (8 atoms, 16 k-points, spin-polarised): 13 s on 4 vCPUs (Intel Xeon).", "r²SCAN0 relaxation (8 atoms, 75 k-points, 4 steps): 4.6 min on 16 vCPUs (AMD EPYC).", "r²SCAN single point with band energies, 2 runs (8 atoms, 147 k-points): 15 s (bands at 3 k-points) and 23 s (bands at 90 k-points) on 4 vCPUs (Intel Xeon).", "Together these used 6.2 vCPU-hours."]}}